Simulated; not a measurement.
{"formula": "Ba2GeSbTe5", "space_group": "Cmc2_1", "property": "Mössbauer parameters", "of": {"nucleus": "121Sb"}, "method": {"name": "r²SCAN+rVV10", "program": "dft", "known_error": "In our tests its isomer shifts missed 16 measured ones by 0.5 mm/s on average, and its quadrupole couplings missed 83 measured ones of various elements, three of them Sb's, by 10% in the median."}, "notes": ["The parameters are for atoms at rest. Velocities are for the γ ray of 37.13 keV. The coupling is eQVzz, for the ground level's tabulated quadrupole moment Q of −543 mb (Stone, IAEA, INDC(NDS)-0833, 2021).", "The isomer shift is against InSb, from the density at the nucleus by a straight line that is fitted to the measured shifts of 16 sites. In our tests that line put InSb itself at +0.47 mm/s, and not at zero. How well it ranks similar crystals hasn't been tested.", "Spin–orbit coupling is left out, which can move the gradients at and beside Sb and Te. In our tests it moved some heavy elements' by next to nothing, and Bi's in Bi₂Se₃ by over half."], "values": {"sites": {"Sb": {"isomer_shift_mm_per_s": -6.59, "quadrupole_coupling_mm_per_s": 4.39, "Vzz_1e21_V_per_m2": -10.0, "asymmetry": 0.62, "Vzz_axis": "along b (towards a neighbouring Te)"}}}, "structure": {"cell": {"a": 4.809, "b": 20.027, "c": 13.29}, "sites": [["Ba", "4a", 0, 0.1144, 0], ["Ba", "4a", 0, 0.1219, 0.3749], ["Ge", "4a", 0, 0.4384, 0.2451], ["Sb", "4a", 0, 0.211, 0.6624], ["Te", "4a", 0, 0.0425, 0.6562], ["Te", "4a", 0, 0.2873, 0.017], ["Te", "4a", 0, 0.3127, 0.3191], ["Te", "4a", 0, 0.3534, 0.6859], ["Te", "4a", 0, 0.5004, 0.4191]], "relaxed_in": "r²SCAN+rVV10", "starting_structure": "a calculated one from the Alexandria database"}, "ground_state": {"method": "r²SCAN+rVV10", "program": "dft", "energy_above_hull_meV_per_atom": 26, "magnetic_order": "none"}, "notes_on_the_results": {"notes": ["By Löwdin's projections, Sb's valence shell holds 1.93 s and 2.64 p electrons, of which the p orbital along the axis of Vzz holds 0.91 electrons, and the two across it 0.87 each on average. These counts move charge from anions to cations, so they compare only between sites with like neighbours, and to about 0.03 electron. In our tests an imbalance of under 0.2 electron followed the gradient poorly. In a few test crystals an s electron was worth about −19 mm/s of shift, and a p electron +1."]}, "run_times": {"this_property": ["r²SCAN+rVV10 single point with electric field gradients, 2 runs (18 atoms): 46 s (320 k-points) and 56 s (144 k-points) on 16 vCPUs.", "r²SCAN+rVV10 single point (18 atoms, 144 k-points): 62 s on 16 vCPUs (Intel Xeon).", "Together these used 44 vCPU-minutes."]}}